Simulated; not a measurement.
{"formula": "KGaH4", "space_group": "Pnma", "property": "infrared spectrum", "method": {"name": "r²SCAN, from the harmonic vibrations at Γ and the Born charges", "program": "our DFT code", "known_error": "In our tests of r²SCAN on 200 measured infrared and Raman lines of 41 crystals, half of the frequencies were within 1.6% and nine in ten within 7%, soft ones worst, but no intensity was compared with a measurement."}, "notes": ["By symmetry, the optical modes are 11Ag + 7B1g + 11B2g + 7B3g, seen in Raman spectra alone; 10B1u + 6B2u + 10B3u, seen in infrared spectra alone; and 7Au, seen in neither.", "Only a few kinds of bond are examined in naming a mode's motion, so it may also stretch others.", "The lines are at their harmonic, transverse frequencies. Stability away from Γ wasn't calculated. Intensities are areas, averaged over directions and for a mole of the formula as it's written. A relative one has the largest as 100, and is null where symmetry forbids the line. Brackets give the direction of the field that is absorbed. Only the main shares of the kinetic energy are given.", "The remaining notes are on the crystal's structure and ground state.", "The gap in r²SCAN is typically 20 to 30% too narrow, by our tests."], "caution": "Some of these results are doubtful; see the notes after them.", "structure": {"cell": {"a": 8.944, "b": 5.511, "c": 7.213}, "sites": [["K", "4c", 0.1793, 0.25, 0.1651], ["Ga", "4c", 0.0668, 0.25, 0.6905], ["H", "4c", 0.1998, 0.25, 0.546], ["H", "4c", 0.4078, 0.25, 0.904], ["H", "8d", 0.0835, 0.0175, 0.8198]], "relaxed_in": "r²SCAN", "starting_structure": "a measured one, of the deuterated compound, from the Crystallography Open Database"}, "values": {"infrared_active_lines": 26, "strongest_line_cm-1": 1770, "its_intensity_km_per_mol": 817, "total_intensity_km_per_mol": 4551, "highest_polar_longitudinal_frequency_cm-1": 1904, "lines": [{"frequency_cm-1": 50, "symmetry": "Ag", "relative_intensity": null, "raman_active": true, "kinetic_energy": "Ga 67%, K 27%", "motion": "shifts GaH₄ groups"}, {"frequency_cm-1": 56, "symmetry": "B1g", "relative_intensity": null, "raman_active": true, "kinetic_energy": "Ga 49%, K 48%"}, {"frequency_cm-1": 58, "symmetry": "Au", "relative_intensity": null, "raman_active": false, "kinetic_energy": "Ga 77%, K 16%", "motion": "shifts GaH₄ groups"}, {"frequency_cm-1": 64, "symmetry": "Ag", "relative_intensity": null, "raman_active": true, "kinetic_energy": "K 57%, Ga 41%"}, {"frequency_cm-1": 66, "symmetry": "B2g", "relative_intensity": null, "raman_active": true, "kinetic_energy": "Ga 67%, K 31%", "motion": "shifts GaH₄ groups"}, {"frequency_cm-1": 68, "symmetry": "B3u (∥ a)", "relative_intensity": 0, "raman_active": false, "kinetic_energy": "Ga 79%, K 18%", "motion": "shifts GaH₄ groups"}, {"frequency_cm-1": 69, "symmetry": "B3g", "relative_intensity": null, "raman_active": true, "kinetic_energy": "K 74%, Ga 23%"}, {"frequency_cm-1": 83, "symmetry": "Au", "relative_intensity": null, "raman_active": false, "kinetic_energy": "K 82%, Ga 16%"}, {"frequency_cm-1": 86, "symmetry": "B2g", "relative_intensity": null, "raman_active": true, "kinetic_energy": "Ga 95%", "motion": "shifts GaH₄ groups"}, {"frequency_cm-1": 86, "symmetry": "B2u (∥ b)", "relative_intensity": 7, "raman_active": false, "kinetic_energy": "K 62%, Ga 31%"}, {"frequency_cm-1": 87, "symmetry": "B1u (∥ c)", "relative_intensity": 0, "raman_active": false, "kinetic_energy": "Ga 91%", "motion": "shifts GaH₄ groups"}, {"frequency_cm-1": 91, "symmetry": "B3g", "relative_intensity": null, "raman_active": true, "kinetic_energy": "Ga 73%, K 24%", "motion": "shifts GaH₄ groups"}, {"frequency_cm-1": 93, "symmetry": "B3u (∥ a)", "relative_intensity": 3, "raman_active": false, "kinetic_energy": "K 71%, Ga 21%"}, {"frequency_cm-1": 102, "symmetry": "Ag", "relative_intensity": null, "raman_active": true, "kinetic_energy": "Ga 58%, K 38%", "motion": "shifts GaH₄ groups"}, {"frequency_cm-1": 103, "symmetry": "B1u (∥ c)", "relative_intensity": 5, "raman_active": false, "kinetic_energy": "K 65%, Ga 32%"}, {"frequency_cm-1": 109, "symmetry": "B1g", "relative_intensity": null, "raman_active": true, "kinetic_energy": "K 51%, Ga 46%"}, {"frequency_cm-1": 109, "symmetry": "Ag", "relative_intensity": null, "raman_active": true, "kinetic_energy": "K 75%, Ga 21%"}, {"frequency_cm-1": 113, "symmetry": "B1u (∥ c)", "relative_intensity": 0, "raman_active": false, "kinetic_energy": "K 94%"}, {"frequency_cm-1": 117, "symmetry": "B2g", "relative_intensity": null, "raman_active": true, "kinetic_energy": "K 73%, Ga 26%"}, {"frequency_cm-1": 118, "symmetry": "B3u (∥ a)", "relative_intensity": 2, "raman_active": false, "kinetic_energy": "K 71%, Ga 27%"}, {"frequency_cm-1": 135, "symmetry": "B2g", "relative_intensity": null, "raman_active": true, "kinetic_energy": "K 96%"}, {"frequency_cm-1": 273, "symmetry": "B3g", "relative_intensity": null, "raman_active": true, "kinetic_energy": "H 98%", "motion": "turns GaH₄ groups"}, {"frequency_cm-1": 273, "symmetry": "Au", "relative_intensity": null, "raman_active": false, "kinetic_energy": "H 98%", "motion": "turns GaH₄ groups"}, {"frequency_cm-1": 277, "symmetry": "B2u (∥ b)", "relative_intensity": 0, "raman_active": false, "kinetic_energy": "H 95%", "motion": "turns GaH₄ groups"}, {"frequency_cm-1": 279, "symmetry": "Ag", "relative_intensity": null, "raman_active": true, "kinetic_energy": "H 92%", "motion": "turns GaH₄ groups"}, {"frequency_cm-1": 284, "symmetry": "B1g", "relative_intensity": null, "raman_active": true, "kinetic_energy": "H 99%", "motion": "turns GaH₄ groups"}, {"frequency_cm-1": 286, "symmetry": "B3u (∥ a)", "relative_intensity": 0, "raman_active": false, "kinetic_energy": "H 92%", "motion": "turns GaH₄ groups"}, {"frequency_cm-1": 331, "symmetry": "B3g", "relative_intensity": null, "raman_active": true, "kinetic_energy": "H 100%", "motion": "turns GaH₄ groups"}, {"frequency_cm-1": 335, "symmetry": "Au", "relative_intensity": null, "raman_active": false, "kinetic_energy": "H 99%", "motion": "turns GaH₄ groups"}, {"frequency_cm-1": 340, "symmetry": "B2g", "relative_intensity": null, "raman_active": true, "kinetic_energy": "H 99%", "motion": "turns GaH₄ groups"}, {"frequency_cm-1": 341, "symmetry": "B1u (∥ c)", "relative_intensity": 0, "raman_active": false, "kinetic_energy": "H 98%", "motion": "turns GaH₄ groups"}, {"frequency_cm-1": 344, "symmetry": "B1g", "relative_intensity": null, "raman_active": true, "kinetic_energy": "H 99%", "motion": "turns GaH₄ groups"}, {"frequency_cm-1": 367, "symmetry": "B2u (∥ b)", "relative_intensity": 0, "raman_active": false, "kinetic_energy": "H 100%", "motion": "turns GaH₄ groups"}, {"frequency_cm-1": 694, "symmetry": "B2u (∥ b)", "relative_intensity": 85, "raman_active": false, "kinetic_energy": "H 96%", "motion": "bends GaH₄ groups"}, {"frequency_cm-1": 698, "symmetry": "Au", "relative_intensity": null, "raman_active": false, "kinetic_energy": "H 96%", "motion": "bends GaH₄ groups"}, {"frequency_cm-1": 715, "symmetry": "B1u (∥ c)", "relative_intensity": 77, "raman_active": false, "kinetic_energy": "H 96%", "motion": "bends GaH₄ groups"}, {"frequency_cm-1": 733, "symmetry": "B3g", "relative_intensity": null, "raman_active": true, "kinetic_energy": "H 97%", "motion": "bends GaH₄ groups"}, {"frequency_cm-1": 735, "symmetry": "B3u (∥ a)", "relative_intensity": 0, "raman_active": false, "kinetic_energy": "H 97%", "motion": "bends GaH₄ groups"}, {"frequency_cm-1": 741, "symmetry": "B1g", "relative_intensity": null, "raman_active": true, "kinetic_energy": "H 97%", "motion": "bends GaH₄ groups"}, {"frequency_cm-1": 757, "symmetry": "Ag", "relative_intensity": null, "raman_active": true, "kinetic_energy": "H 97%", "motion": "bends GaH₄ groups"}, {"frequency_cm-1": 764, "symmetry": "B3u (∥ a)", "relative_intensity": 83, "raman_active": false, "kinetic_energy": "H 97%", "motion": "bends GaH₄ groups"}, {"frequency_cm-1": 768, "symmetry": "B2g", "relative_intensity": null, "raman_active": true, "kinetic_energy": "H 98%", "motion": "bends GaH₄ groups"}, {"frequency_cm-1": 779, "symmetry": "Ag", "relative_intensity": null, "raman_active": true, "kinetic_energy": "H 97%", "motion": "bends GaH₄ groups"}, {"frequency_cm-1": 815, "symmetry": "B2g", "relative_intensity": null, "raman_active": true, "kinetic_energy": "H 97%", "motion": "bends GaH₄ groups"}, {"frequency_cm-1": 832, "symmetry": "B1u (∥ c)", "relative_intensity": 4, "raman_active": false, "kinetic_energy": "H 100%", "motion": "bends GaH₄ groups"}, {"frequency_cm-1": 840, "symmetry": "Ag", "relative_intensity": null, "raman_active": true, "kinetic_energy": "H 100%", "motion": "bends GaH₄ groups"}, {"frequency_cm-1": 842, "symmetry": "B3u (∥ a)", "relative_intensity": 0, "raman_active": false, "kinetic_energy": "H 100%", "motion": "bends GaH₄ groups"}, {"frequency_cm-1": 843, "symmetry": "B3g", "relative_intensity": null, "raman_active": true, "kinetic_energy": "H 100%", "motion": "bends GaH₄ groups"}, {"frequency_cm-1": 846, "symmetry": "B1g", "relative_intensity": null, "raman_active": true, "kinetic_energy": "H 100%", "motion": "bends GaH₄ groups"}, {"frequency_cm-1": 846, "symmetry": "B2u (∥ b)", "relative_intensity": 0, "raman_active": false, "kinetic_energy": "H 100%", "motion": "bends GaH₄ groups"}, {"frequency_cm-1": 846, "symmetry": "B1u (∥ c)", "relative_intensity": 0, "raman_active": false, "kinetic_energy": "H 98%", "motion": "bends GaH₄ groups"}, {"frequency_cm-1": 848, "symmetry": "B2g", "relative_intensity": null, "raman_active": true, "kinetic_energy": "H 99%", "motion": "bends GaH₄ groups"}, {"frequency_cm-1": 849, "symmetry": "Au", "relative_intensity": null, "raman_active": false, "kinetic_energy": "H 100%", "motion": "bends GaH₄ groups"}, {"frequency_cm-1": 1770, "symmetry": "B2u (∥ b)", "relative_intensity": 100, "raman_active": false, "kinetic_energy": "H 99%", "motion": "stretches Ga–H antisymmetrically"}, {"frequency_cm-1": 1770, "symmetry": "Au", "relative_intensity": null, "raman_active": false, "kinetic_energy": "H 99%", "motion": "stretches Ga–H antisymmetrically"}, {"frequency_cm-1": 1785, "symmetry": "B3g", "relative_intensity": null, "raman_active": true, "kinetic_energy": "H 99%", "motion": "stretches Ga–H antisymmetrically"}, {"frequency_cm-1": 1786, "symmetry": "B1g", "relative_intensity": null, "raman_active": true, "kinetic_energy": "H 99%", "motion": "stretches Ga–H antisymmetrically"}, {"frequency_cm-1": 1788, "symmetry": "B1u (∥ c)", "relative_intensity": 87, "raman_active": false, "kinetic_energy": "H 99%", "motion": "stretches Ga–H antisymmetrically"}, {"frequency_cm-1": 1803, "symmetry": "Ag", "relative_intensity": null, "raman_active": true, "kinetic_energy": "H 99%", "motion": "stretches Ga–H antisymmetrically"}, {"frequency_cm-1": 1804, "symmetry": "B3u (∥ a)", "relative_intensity": 7, "raman_active": false, "kinetic_energy": "H 99%", "motion": "stretches Ga–H antisymmetrically"}, {"frequency_cm-1": 1828, "symmetry": "B2g", "relative_intensity": null, "raman_active": true, "kinetic_energy": "H 99%", "motion": "stretches Ga–H"}, {"frequency_cm-1": 1840, "symmetry": "Ag", "relative_intensity": null, "raman_active": true, "kinetic_energy": "H 99%", "motion": "stretches Ga–H antisymmetrically"}, {"frequency_cm-1": 1841, "symmetry": "B3u (∥ a)", "relative_intensity": 61, "raman_active": false, "kinetic_energy": "H 99%", "motion": "stretches Ga–H antisymmetrically"}, {"frequency_cm-1": 1846, "symmetry": "B2g", "relative_intensity": null, "raman_active": true, "kinetic_energy": "H 99%", "motion": "stretches Ga–H antisymmetrically"}, {"frequency_cm-1": 1858, "symmetry": "B1u (∥ c)", "relative_intensity": 4, "raman_active": false, "kinetic_energy": "H 99%", "motion": "stretches Ga–H"}, {"frequency_cm-1": 1868, "symmetry": "Ag", "relative_intensity": null, "raman_active": true, "kinetic_energy": "H 100%", "motion": "stretches Ga–H"}, {"frequency_cm-1": 1875, "symmetry": "B3u (∥ a)", "relative_intensity": 25, "raman_active": false, "kinetic_energy": "H 100%", "motion": "stretches Ga–H"}, {"frequency_cm-1": 1885, "symmetry": "B2g", "relative_intensity": null, "raman_active": true, "kinetic_energy": "H 99%", "motion": "stretches Ga–H"}, {"frequency_cm-1": 1900, "symmetry": "B1u (∥ c)", "relative_intensity": 5, "raman_active": false, "kinetic_energy": "H 99%", "motion": "stretches Ga–H"}]}, "ground_state": {"method": "r²SCAN", "program": "our DFT code", "energy_above_hull_meV_per_atom": 0, "magnetic_order": "none"}, "notes_on_the_results": {"notes": ["The second strongest line, at 1788 cm⁻¹, is 87% as strong as the strongest, so a small error could make them change places.", "The Born charges, as means over directions and each element's atoms, are 1.14 for K, 1.20 for Ga and −0.59 for H.", "The remaining notes are on the crystal's structure and ground state.", "An estimate puts this formula's other structure higher. It rests on a stored DFT result in ABINIT's r²SCAN, shifted by a fit to the scale of our DFT code's r²SCAN. Only the shift depends on a structure that a learned potential relaxed."]}, "run_times": {"this_property": ["Our DFT code, r²SCAN DFPT Γ-point phonons, permittivity and Born charges with their ground state (24 atoms, 36 k-points, further k-points of its own for the field's response): 31 s on 16 vCPUs (AMD EPYC)."]}}